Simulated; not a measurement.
{"property": "capture of carriers at a defect's level", "host": "α-quartz SiO₂", "formula": "SiO2", "space_group": "P3_221", "defect": "Hf on a site of Si next to P on a site of Si", "symbol": "Hf_Si–P_Si", "level": "(0/-1)", "method": "Every value is calculated by DFT, and not measured, in our plane-wave PAW DFT code. Each is under its method's name: the screened hybrid HSE06; DD-r²SCAN, which is r²SCAN with a share of 1/ε∞ = 0.417 of unscreened exact exchange; the middle-range hybrid HISS; or plain r²SCAN, whose gap is too narrow. The cell has 144 sites, on r²SCAN's lattice, with one mean-value k-point and smooth cutoffs centred on 510 eV (HSE06 and HISS) and 540 eV (DD-r²SCAN and r²SCAN). Each charge's start came from a search of many sites, shapes and spins in r²SCAN and HSE06, on an earlier build. HSE06 relaxed those starts. To find two states that a downhill path joins, one charge's structure is then given the other charge and relaxed. Each method relaxed both states at those spins, and followed each along the line through the minima, with closed shells kept unpolarised. Lower electronic states were searched for at both minima's structures, and not at the other points. The points take a looser SCF tolerance than the default, which moved a test's energy by under 0.2 meV. Where the carrier leaves its orbital on the defect, the difference of the two curves is extended as a straight line. Levels have Kumagai and Oba's correction (Phys. Rev. B 89, 195205), and count from that method's own band edges. The ions beyond the cell are added, as a second vibration that a point charge displaces, to the relaxation energies, Huang–Rhys factors, light, barriers and cross-sections. Cross-sections follow Alkauskas, Yan and Van de Walle (Phys. Rev. B 90, 075202), on each method's anharmonic curves. All take HSE06's electron–phonon coupling with the bands within 26 meV of the edge, uncorrected for the cell's charge, and a point charge's Sommerfeld factor at HSE06's harmonic mean mass. That analysis is by our own code. There is no spin–orbit coupling, dispersion term, vibrational entropy or narrowing of the gap by vibrations.", "lab_check": {"result": "This kind missed most of the marks that were set before it was compared with measurements. Only its levels passed. The figures are HSE06's, mostly for Si, Ge and GaN, and no gate oxide or silicon nitride was checked.", "levels": "Passed in HSE06 and DD-r²SCAN, and missed in the other two. 55 of 57 were found, and missed by 0.13 eV on average (10% of the gap), and by up to 0.67. DD-r²SCAN's missed by 0.13, HISS's by 0.18 and r²SCAN's by 0.28. Differences within a host missed by 0.14 eV, which is 90% of their mean size, though those over 0.2 eV had the right sign in 93% of pairs. The only three in oxides (Ga₂O₃ and ZnO) were all about 0.4 eV too shallow (34 to 71% of their depth). HSE06's gaps of GaN and AlN are 8% too narrow, and the other hybrids' 5 to 16% too wide. Oxides' gaps may be further off.", "relaxation_energies": "Missed. 20 were too large by 0.17 eV on average (53% of the measured mean), as an offset and not a factor, and the other hybrids' were larger still. In GaN about 0.07 eV of that comes from how the measured ones are defined. Changes within a host were good to 28%, and those over 0.1 eV had the right sign in 96% of pairs. Ten phonon energies were 37% too low, largely as they leave out the ions beyond the cell.", "light": "Missed. All 16 energies were too low, by 0.45 eV on average (17%; DD-r²SCAN's missed by 12% and HISS's by 11%) and by up to 1.3 in ZnO, though changes over 0.2 eV within a host all had the right sign. Ten widths in GaN were within 11% on average, but their order was unreliable.", "cross_sections": "Missed badly. 30 of 44 got a value. The 16 that release under three times their relaxation energy were off by a median factor of 10, and by up to 10⁵. The other 14 were off by a median factor of about 6,000, and by up to 10¹⁰ or more, nearly all too low, as were all 7 at attractive centres.", "barriers": "Missed. The cross-sections' own had a value for only 11, which missed by 0.02 eV on average, or as much as their size. Of the 16 classical barriers on the curves, 8 were under 0.1 eV, and the rest were 0.12 to 2.3 eV. So a high barrier or a small cross-section here doesn't show that the real capture is slow."}, "known_error": "A random sample, of 69 levels of 25 defects, was repeated in HSE06 in a cell about twice as large, at one k-point. In gaps over 2 eV the levels moved by 0.3% of the gap on average, the relaxation energies by 1.5% of their mean and the barriers by 5% of theirs. In narrower gaps those were 1.3%, 7% and 27%, the last mostly in a few cases. Cross-sections typically moved under twofold, but at worst by over 10⁵ (in Ge). By the later, fuller set of those repeats, about one in nine distances between the minima, and one in seven Huang–Rhys factors, moved by 10% or more. Searching 26 crossings in all coordinates changed their barriers by about 20% of their mean, and lowered 5 by over 0.1 eV. In a small cell, VASP's HSE06 repeated 172 sums of the two relaxation energies to 0.3% of their mean in the wider gaps, and to 0.5% in the narrower. In one more it ended in another electronic state, and was 55% higher. A barrier that rests on an extended curve is rough. Searching 61 defects again, with three times the random moves, found a lower state at 7 of their 183 stable charges (4%).", "definitions": "Q is the mass-weighted distance along the straight line from the higher charge's minimum (x = 0) to the lower's (x = 1). A charge's relaxation energy is its energy at the other's structure above its own minimum. Its phonon energy is from the cell's curvature along Q about that minimum, and its Huang–Rhys factor counts the phonons in its relaxation. A barrier on the curves is the least classical energy at which the two states meet, with the carrier at its band's edge. Tunnelling or a crossing off the line can make a real activation energy far lower, and a repulsive centre's field adds to it. Marcus's is (released − λ)²/4λ, for the mean relaxation energy λ, where the two are within twofold. A capture is inverted if it releases more than the final charge's relaxation energy. Light's energies are vertical ones, between the level and that band's edge. They're given where they lie in the gap and both charges keep the carrier on the defect, and don't show that it glows. A width is at half height, for a Gaussian. It takes one vibration along the line for all those in the cell, and so is narrower than they would give wherever soft and stiff ones both take part. A cross-section is for direct capture by many phonons alone, into one final structure, and is the coefficient over √(3kT/m), with the density-of-states mass. It leaves out capture through excited or hydrogen-like states, other vibrations, Auger capture and light, so a real one can be far larger. The carrier is taken to be in its band, though many oxides trap holes by themselves. A host's atom between the sites, with an empty site beside it, has sometimes just swung aside by about 1 Å, with its bonds whole. A small v is a vacancy.", "notes_with_values_in_HSE06_unless_they_name_another_method": ["Some of these results are doubtful; see the notes after them."], "band_gap_eV": {"HSE06": 7.82, "DD-r²SCAN": 10.58, "HISS": 8.97, "r²SCAN": 6.61}, "level_above_valence_band_eV": {"HSE06": 3.87, "DD-r²SCAN": 5.7, "HISS": 4.62, "r²SCAN": 3.1}, "distance_between_the_minima_u½Å": {"HSE06": 3.71, "DD-r²SCAN": 3.67, "HISS": 3.71, "r²SCAN": 3.69}, "longest_move_of_an_atom_Å": {"HSE06": 0.26, "DD-r²SCAN": 0.25, "HISS": 0.25, "r²SCAN": 0.26}, "part_of_each_relaxation_energy_from_ions_beyond_the_cell_eV": 0.33, "states": [{"charge": 0, "net_spin_μB": 1, "structure_in_HSE06": "One O lies between the sites, with 1 P at 1.49 Å, 1 Hf at 2.09 Å, 8 O at 2.49 to 3.17 Å and 1 Si at 3.02 Å. One P lies between the sites, with 3 O at 1.49 to 1.56 Å. One Hf lies 0.91 Å from a 4-fold site of Si, with 5 O at 1.93 to 2.16 Å. A 4-fold site of Si is empty, 1.55 Å from the O, 1.36 Å from the P and 2.28 Å from the Hf. A 2-fold site of O is empty, 1.02 Å from the O, 2.22 Å from the P and 1.09 Å from the Hf. The two empty sites are 1.61 Å apart.", "relaxation_energy_eV": {"HSE06": 1.64, "DD-r²SCAN": 1.79, "HISS": 1.77, "r²SCAN": 1.56}, "phonon_energy_meV": {"HSE06": 28, "DD-r²SCAN": 30, "HISS": 29, "r²SCAN": 28}, "Huang_Rhys_factor": {"HSE06": 49.0, "DD-r²SCAN": 51.0, "HISS": 51.0, "r²SCAN": 46.0}}, {"charge": -1, "net_spin_μB": 0, "structure_in_HSE06": "One O lies between the sites, with 1 P at 1.56 Å, 1 Hf at 2.02 Å, 6 O at 2.44 to 2.92 Å and 1 Si at 3.02 Å. One P lies between the sites, with 3 O at 1.56 to 1.66 Å. One Hf lies about midway between a 2-fold site of O and a 4-fold site of Si, both empty, with 5 O at 1.95 to 2.13 Å. A 4-fold site of Si is empty, 1.60 Å from the O, 1.61 Å from the P and 2.16 Å from the Hf.", "relaxation_energy_eV": {"HSE06": 1.9, "DD-r²SCAN": 2.03, "HISS": 2.01, "r²SCAN": 1.85}, "phonon_energy_meV": {"HSE06": 31, "DD-r²SCAN": 33, "HISS": 32, "r²SCAN": 31}, "Huang_Rhys_factor": {"HSE06": 53.0, "DD-r²SCAN": 54.0, "HISS": 55.0, "r²SCAN": 52.0}}], "electron_capture": {"reaction": "Hf_Si–P_Si(0) + e⁻ → Hf_Si–P_Si(-1)", "centre": "neutral", "energy_released_eV": {"HSE06": 3.95, "DD-r²SCAN": 4.88, "HISS": 4.35, "r²SCAN": 3.5}, "Marcus's_barrier_eV": {"HSE06": 0.67, "DD-r²SCAN": 1.15, "HISS": 0.8, "r²SCAN": 0.47}, "emitted_light_eV": {"HSE06": 2.05, "DD-r²SCAN": 2.85, "HISS": 2.34, "r²SCAN": 1.65}, "its_width_at_0_K_eV": {"HSE06": 0.71, "DD-r²SCAN": 0.73, "HISS": 0.73, "r²SCAN": 0.7}, "absorbed_light_that_frees_the_carrier_eV": {"HSE06": 5.59, "DD-r²SCAN": 6.67, "HISS": 6.12, "r²SCAN": 5.07}, "direct_multiphonon_cross_section_at_300_K_cm²": {"HSE06": 1.4e-19, "DD-r²SCAN": 2.1e-23, "HISS": 1e-20, "r²SCAN": 5.2e-18}, "its_range_among_the_hybrids_in_decades": 3.8, "in_HSE06": {"coupling_eV_per_u½Å": 0.035, "coupling_taken_at": "Hf_Si–P_Si(-1)", "Sommerfeld_factor_at_300_K": 1.0, "coefficient_at_300_K_cm³_per_s": 2.3e-12, "cross_section_cm²": {"150 K": 1.6e-20, "450 K": 1e-18}, "its_activation_energy_near_300_K_eV": 0.11}}, "hole_capture": {"reaction": "Hf_Si–P_Si(-1) + h⁺ → Hf_Si–P_Si(0)", "centre": "attractive", "energy_released_eV": {"HSE06": 3.87, "DD-r²SCAN": 5.7, "HISS": 4.62, "r²SCAN": 3.1}, "barrier_rests_on_an_extended_curve_in": "DD-r²SCAN, HISS and r²SCAN", "barrier_on_the_curves_eV": {"DD-r²SCAN": "over 2.5"}, "Marcus's_barrier_eV": {"HSE06": 0.62, "DD-r²SCAN": 1.88, "HISS": 0.99, "r²SCAN": 0.29}, "emitted_light_eV": {"HSE06": 2.23, "DD-r²SCAN": 3.91, "HISS": 2.86, "r²SCAN": 1.54}, "its_width_at_0_K_eV": {"HSE06": 0.64, "DD-r²SCAN": 0.67, "HISS": 0.66, "r²SCAN": 0.61}, "absorbed_light_that_frees_the_carrier_eV": {"HSE06": 5.78, "DD-r²SCAN": 7.73, "HISS": 6.63, "r²SCAN": 4.95}, "doubts_on_the_cross_section": "With the coupling at Hf_Si–P_Si(-1) instead, HSE06 gives 1.9e-22 cm². An attractive centre often captures much faster through its hydrogen-like states.", "direct_multiphonon_cross_section_at_300_K_cm²": {"HSE06": 4.4e-21, "DD-r²SCAN": "under 1e-24", "HISS": 1.9e-24, "r²SCAN": 9.5e-18}, "in_HSE06": {"coupling_eV_per_u½Å": 0.0086, "coupling_taken_at": "Hf_Si–P_Si(0)", "Sommerfeld_factor_at_300_K": 63.0, "coefficient_at_300_K_cm³_per_s": 2.5e-14, "cross_section_cm²": {"150 K": 1.5e-21, "450 K": 2e-20}, "its_activation_energy_near_300_K_eV": 0.07}}, "agreement_between_methods": {"the_level_lies": {"in the gap's lower half": "HSE06 and r²SCAN", "in the gap's upper half": "DD-r²SCAN and HISS"}, "the_lower_barrier_on_the_curves_is": {"the electron's": "HSE06, DD-r²SCAN, HISS and r²SCAN"}, "the_electron's_capture_is": {"inverted": "HSE06, DD-r²SCAN, HISS and r²SCAN"}, "the_hole's_capture_is": {"inverted": "HSE06, DD-r²SCAN, HISS and r²SCAN"}, "range_of_λ_among_the_hybrids_as_percent_of_its_mean": 7}, "atoms_in_HSE06": {"orbital_that_takes_the_carrier": "By Löwdin's projections at x = 0.5 and one k-point, which can make like atoms differ, it has 58% on P1 (mostly p), 11% on O2 (mostly p), 10% on O3 (mostly p) and 8% on O1 (mostly p), and 0% on the half of the atoms that is furthest from the defect.", "bonds_and_near_distances_that_change_most_Å_from_0_to_-1": ["O3–P1 1.561 → 1.659", "O2–P1 1.542 → 1.624", "O1–Hf1 2.091 → 2.017", "O1–P1 1.495 → 1.559", "Si2–O3 1.666 → 1.621", "Si1–O2 1.660 → 1.621"], "columns": "atom | place at x = 0, in Å from the defect's middle | move to x = 1, in Å | moments at x = 0 and 1, in μB | Bader charges likewise", "nearest_atoms": ["O1 | 0.37 -0.55 0.36 | 0.05 0.03 0.09 | 0.08 0.00 | -1.51 -1.51", "P1 | -0.61 -0.17 1.42 | 0.09 -0.03 0.23 | 0.55 0.00 | 3.06 2.37", "Hf1 | 0.64 0.43 -1.47 | -0.05 -0.05 0.12 | 0.01 0.00 | 2.80 2.81", "O2 | -1.95 -0.90 1.16 | 0.06 -0.02 -0.05 | 0.11 0.00 | -1.60 -1.63", "O3 | -0.87 1.36 1.48 | -0.01 0.03 -0.13 | 0.11 0.00 | -1.60 -1.62", "O4 | -1.51 0.58 -1.31 | -0.03 -0.05 -0.08 | 0.00 0.00 | -1.57 -1.57", "O5 | 1.31 -0.78 -2.82 | -0.05 -0.03 0.07 | 0.00 0.00 | -1.50 -1.52", "O6 | 0.72 2.20 -2.27 | -0.07 -0.03 0.10 | 0.00 0.00 | -1.51 -1.53", "O7 | 2.47 0.74 -0.74 | 0.03 0.01 -0.04 | 0.00 0.00 | -1.53 -1.55", "Si1 | -2.75 -1.86 2.25 | 0.03 0.06 -0.07 | 0.01 0.00 | 3.35 3.34", "Si2 | 0.13 2.58 2.03 | -0.05 -0.03 -0.07 | 0.01 0.00 | 3.35 3.34", "O9 | 3.60 -2.32 3.13 | 0.16 -0.04 -0.09 | 0.00 0.00 | -1.67 -1.68"]}, "curves_in_HSE06": {"columns": "x | Q in u½Å | the cell's energy in eV above its own minimum, of Hf_Si–P_Si(0) | of Hf_Si–P_Si(-1). Brackets mark a point that the curve leaves out, as one charge's electrons are changing their state there or before it, and a dash one that wasn't obtained.", "points": ["-1.43 | -5.30 | 2.592 | (7.308)", "-1.04 | -3.86 | 1.395 | 5.690", "-0.68 | -2.51 | 0.596 | 4.118", "-0.32 | -1.20 | 0.139 | 2.686", "0.00 | 0.00 | 0.000 | 1.572", "0.25 | 0.93 | 0.083 | 0.896", "0.50 | 1.86 | 0.333 | 0.402", "0.75 | 2.78 | 0.745 | 0.101", "1.00 | 3.71 | 1.312 | 0.000", "1.29 | 4.81 | 2.154 | 0.139", "1.61 | 5.99 | 3.201 | 0.595", "1.94 | 7.22 | (4.256) | 1.390", "2.30 | 8.54 | – | 2.585"]}, "host_crystal": {"primitive_cell_Å": ["4.9192 0.0000 0.0000", "-2.4596 4.2602 0.0000", "0.0000 0.0000 5.4160"], "supercell_matrix": [[-2, 1, 0], [-2, -3, 0], [2, 1, 2]], "nearest_image_Å": 13, "means_over_directions_in_r²SCAN": {"optical_permittivity": 2.4, "static_permittivity": 4.5, "mean_longitudinal_optical_phonon_meV": 124}, "masses_of_one_band_and_valley_in_HSE06": {"electron": {"density_of_states": 0.49, "harmonic_mean": 0.49}, "hole": {"density_of_states": 4.2, "harmonic_mean": 3.0}}}, "notes_on_the_results": {"notes_with_values_in_HSE06_unless_they_name_another_method": ["This Hf_Si–P_Si(0) lies 0.80 eV above the lowest that was found at that charge, and so is metastable. The level between the two charges' lowest states is at 4.67 eV from the valence band's edge.", "In Hf_Si–P_Si(0), P has left its site.", "Hf_Si–P_Si(0) is never the lowest charge (a negative U), by at least 0.83 eV: +1 and -1 are equal at 5.50 eV from the valence band's edge.", "In Hf_Si–P_Si(-1), P has left its site.", "A level that involves a strongly relaxed state can depend on the cell. "]}, "run_times": ["HSE06 relaxation and search for lower electronic states in our DFT code, 4 runs (144 atoms): 19 to 24 s each on one H100.", "HSE06 in our DFT code: both charges' relaxations, the points of both curves, and the searches for lower electronic states (144 atoms): 125 s on one H100.", "HSE06 relaxation of the perfect supercell, and band edges in the primitive cell, in our DFT code (144 atoms): 15 s on one H200.", "HSE06 electron–phonon couplings with the band edges in our DFT code (144 atoms): 123 s on one H100.", "DD-r²SCAN in our DFT code: both charges' relaxations, the points of both curves, and the searches for lower electronic states (144 atoms): 191 s on one H100.", "DD-r²SCAN relaxation of the perfect supercell, and band edges in the primitive cell, in our DFT code (144 atoms): 14 s on one H200.", "HISS in our DFT code: both charges' relaxations, the points of both curves, and the searches for lower electronic states (144 atoms): 185 s on one H100.", "HISS relaxation of the perfect supercell, and band edges in the primitive cell, in our DFT code (144 atoms): 24 s on one H200.", "r²SCAN in our DFT code: both charges' relaxations, the points of both curves, and the searches for lower electronic states (144 atoms): 570 s on 32 vCPUs (AMD EPYC 9755).", "r²SCAN relaxation of the perfect supercell, and band edges in the primitive cell, in our DFT code (144 atoms): 10 s on 32 vCPUs (AMD EPYC)."]}